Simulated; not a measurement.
{"formula": "Ca2Cu4AgGe3", "space_group": "P-4m2", "property": "relaxed structure and formation energy", "method": {"name": "r²SCAN", "program": "dft", "known_error": "On alloys and other crystals with few anions or none in our tests, it missed measured formation enthalpies by 0.05 eV per atom and volumes by 1.5% on average. Its competing phases and elements may have used any of our builds. Put on one zero, their energies agreed within 0.13 meV per atom in nine of ten, but about one magnetic run in fifty ended in another state."}, "notes": ["A learned potential took the relaxation's first steps, and DFT finished it. No distortion of lower symmetry was looked for, except any that an order of spins or orbitals brings, so the crystal may be unstable against one.", "The hull is built from a list of measured and predicted phases of these elements, in the same method. Most of those were relaxed by a learned potential and then loosely by DFT, which in a few left the potential's cell as it was.", "In our tests the cohesive energies of 22 transition metals missed by 0.4 eV per atom on average, and a compound carries its elements' errors in proportion.", "The states at the Fermi level are averaged over about 0.1 eV.", "A label such as Cu1 counts that element's sites, in the structure's order.", "The formation energy is relative to fcc Ca, fcc Cu, fcc Ag and diamond Ge.", "Our list of phases has no other structure of this formula, so none was compared."], "values": {"formation_energy_eV_per_atom": -0.315, "energy_above_hull_meV_per_atom": 52, "cohesive_energy_eV_per_atom": 3.74, "band_gap_eV": 0.0, "states_at_fermi_level_per_eV_per_atom": 0.36, "unenhanced_sommerfeld_coefficient_mJ_per_K2_per_mol_of_atoms": 0.86, "density_g_per_cm3": 6.23, "volume_Å3_per_atom": 17.6, "magnetic_order": "none", "dimensions_of_bonding": 3, "is_polar": false, "nearest_neighbours_Å": {"Cu–Ge": 2.36, "Cu–Ag": 2.51, "Ca–Ge": 3.16}, "neighbours": {"Ca": "6 Ge (4 at 3.16 and 2 at 3.35 Å), 8 Cu (4 at 3.19 and 4 at 3.21 Å) and 2 Ag at 3.35 Å [1 more Ge at 3.74 Å]", "Cu1 and Cu2": "4 Ge at 2.46 Å, 4 Cu at 2.95 Å and 4 Ca at 3.21 Å", "Cu3": "3 Ge (1 at 2.36 and 2 at 2.51 Å), 2 Ag at 2.51 Å and 4 Ca at 3.19 Å", "Ag": "4 Cu at 2.51 Å, 4 Ge at 2.95 Å and 4 Ca at 3.35 Å [distorted cuboctahedron]", "Ge1": "4 Cu at 2.51 Å, 4 Ag at 2.95 Å and 4 Ca at 3.35 Å [distorted cuboctahedron]", "Ge2": "5 Cu (1 at 2.36 and 4 at 2.46 Å) and 4 Ca at 3.16 Å [1 more Ca at 3.74 Å]"}, "shortest_distances_of_other_pairs_Å": {"Ge–Ge": 3.93}, "lowest_mixture_of_other_formulas": [{"formula": "CaCu2Ge2", "space_group": "I4/mmm", "share_of_atoms": 0.5, "formation_energy_eV_per_atom": -0.414, "structure_is_from": "the Materials Project"}, {"formula": "CaAgGe", "space_group": "Pnma", "share_of_atoms": 0.3, "formation_energy_eV_per_atom": -0.531, "structure_is_from": "the Materials Project"}, {"formula": "Cu", "share_of_atoms": 0.2}], "energy_above_that_mixture_meV_per_atom": 52}, "structure": {"cell": {"a": 4.169, "c": 10.124}, "sites": [["Ca", "2g", 0, 0.5, 0.2415], ["Cu", "1a", 0, 0, 0], ["Cu", "1b", 0.5, 0.5, 0], ["Cu", "2g", 0, 0.5, 0.639], ["Ag", "1c", 0.5, 0.5, 0.5], ["Ge", "1d", 0, 0, 0.5], ["Ge", "2g", 0, 0.5, 0.8718]], "relaxed_in": "r²SCAN", "before_relaxation": {"source": "a calculated one from the Alexandria database", "space_group": "P-4m2", "cell": {"a": 4.238, "c": 10.126}, "sites": [["Ca", "2g", 0, 0.5, 0.2415], ["Cu", "1a", 0, 0, 0], ["Cu", "1b", 0.5, 0.5, 0], ["Cu", "2g", 0, 0.5, 0.6392], ["Ag", "1c", 0.5, 0.5, 0.5], ["Ge", "1d", 0, 0, 0.5], ["Ge", "2g", 0, 0.5, 0.8734]]}}, "notes_on_the_results": {"notes": ["No lower state came from starting with parallel spins."]}, "run_times": {"relaxation_and_ground_state": ["The learned potential PET-MAD, first guess at the structure, which DFT may not use (10 atoms): 10 s on 4 vCPUs (Intel Xeon).", "r²SCAN single point, 5 runs (10 atoms): from 14 s (64 k-points, spin-polarised) to 41 s (486 k-points) on 4 vCPUs, summing to 2.1 min.", "r²SCAN relaxation (10 atoms, 256 k-points, 5 steps): 12 s on 16 vCPUs (AMD EPYC).", "r²SCAN single point with band energies (10 atoms, 256 k-points, bands at 126 k-points): 20 s on 16 vCPUs (AMD EPYC).", "Together these used 18 vCPU-minutes."]}}